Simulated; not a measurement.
{"defect": "a vacancy of O", "passivant": "2 H", "place": "1.1 Å into the amorphous Al₂O₃ from interface 1, the Ga face, (0001), of GaN under Al₂O₃", "stack": "Al₂O₃ on GaN(0001)", "series": ["the passivants of one O vacancy (at O154, a vacancy of O) in a stack of Al₂O₃ on GaN(0001), by the passivant", "2 H at the O vacancy of amorphous Al₂O₃ in a stack of Al₂O₃ on GaN(0001), by its depth at interface 1, the Ga face, (0001), of GaN under Al₂O₃"], "model": "The clean cell has 285 atoms and is 11.5 × 11.5 Å in the plane. It repeats 13 Å of GaN and 11 Å of amorphous Al₂O₃, with no vacuum. The cell is a periodic stack of 13 Å of GaN(0001), at its own r²SCAN lattice in the plane, and 11 Å of amorphous Al₂O₃, of about 3.2 g/cm³. The channel's two faces have 14 Ga–O, 12 N–Al, 3 N–H and 1 Ga–H bonds. The film has just enough oxygen to close every shell. The learned potentials NEP89 and PET-MAD melted the film and cooled it over about 110 ps, with restraints that kept the faces' chosen bonds, the layers and a small dipole, and hindered its crystallising. It was chosen from several such quenches for a clean gap and a weak field in the channel, in r²SCAN. r²SCAN made and undid 24 defects in it, to let it settle, and relaxed its atoms and its period. A real interface has many local structures, and this is only one model. The disorder of so small a cell leaves a built-in field of about 0.9 V/nm in the film, in HSE06, which shifts its levels with depth. The Al₂O₃ has partly ordered, following the crystal, with its O in five planes, so it is no true glass, though its band edges are taken as the glass's.", "method": "Plane-wave PAW DFT in our DFT code, with waves that fade out about a cutoff of 510 eV and end at 561, the one k-point (¼, ¼, ¼) and 0.01 eV of Gaussian smearing. The meta-GGA r²SCAN and the screened hybrid HSE06 each relaxed all the atoms, at a fixed lattice. The learned potential PET-MAD, which knows no charge, relaxed 52 starts of the bare defect and 102 with the passivant, and proposed their forms. Rough neutral single points, and then the relaxed states' orbitals, suggested which charges could be stable with the Fermi level between about -0.6 and 4.8 eV on HSE06's scale below. No charge past ±4 was tried, nor past ±2 in a cell that differs from the clean one only by an O atom or an added H. r²SCAN relaxed the likeliest forms, and any that were built by rule, with the charge +2, +1, 0 or −1 when bare and +4, +3, +2, +1 or 0 with the passivant. In each charge that the bare defect or the passivated one held, it also relaxed any new form among the lowest two that another learned potential found from those forms and 32 or more distortions. For the bare and the passivated defect that search had two rounds, whose starts and forms are counted together, repeats included. The second had more and other distortions, and handed up to twice as many forms to r²SCAN. HSE06 relaxed the lowest of them, and further starts. Each charge's lowest state was then solved again with a free spin and a search for lower electronic states. A charge counts only if it stays at the defect, and its periodic images are removed by this study's own solution of Komsa and Pasquarello's model for layered dielectrics. The single points are only of the charges that HSE06 holds. So small a cell can't show a shallow level. A layer's band edges are calculated apart, in the same functional on a k-mesh, and lined up by the potential at its inner atoms. They are the bulk material's, and lack a thin layer's confinement, though a monolayer's are those of the lone sheet. A crystal's have r²SCAN's shift from spin–orbit coupling, which nothing else has, and a glass's lie in the tails of its bands. No energy has vibrations or temperature.", "known_errors": "Against 10 measured activation energies of H₂'s reaction with dangling bonds and of the H's loss, with zero-point terms, HSE06 was 0.35 eV off on average (16% of their size). That missed our marks, but beat predicting no change between like cases. The others' mean misses were: HISS 0.36 eV (17%), r²SCAN 0.39 eV (18%). At the Si and Ge of a channel, its barriers counted from H₂ in the gas were on average 0.33 eV too low (21%), and its energies to free an H atom 0.48 eV too high (18%). Some of the measured barriers count from H₂ dissolved in the oxide, which could move that first error by 0.1 eV (6%) either way. Those are all in Si, SiGe, SiC or SiO₂, and no other material's, passivant's or step's energy was checked. r²SCAN's anharmonic X–H stretches were on average 2.6% from 12 measured ones, some of them on free surfaces. That failed our check, as it did no better between like cases than predicting no change. Against 10 measured levels of dangling bonds at Si and SiC under SiO₂, HSE06 was 0.58 eV off on average (28% of the gap). That failed our check, as it did no better between like cases than predicting no change. On Si its +1/0 levels were on average 0.31 eV too low (28%), and its 0/−1 levels 0.13 eV too high (12%). On SiC those of a C adatom over a second-layer C, which may not be the measured centre, were 2.01 eV too high (62%). On the hollow site, which was tried afterwards, its +1/0 level was 0.43 eV too low (13%), and its 0/−1 level 0.92 eV too high (28%). Against 46 measured levels of main-group defects in bulk crystals, placed in the middle of such stacks' channels, HSE06 gave a value for 43, and was 0.13 eV off on average (7% of the gap). That missed our marks, but beat predicting no change between like cases. Against 24 measured levels of transition metals placed likewise, HSE06 was 0.18 eV off on average (13% of the gap). That passed our check. Against 9 measured levels in insulators, which are less surely assigned, HSE06 gave a value for 7, and was 0.54 eV off on average (8% of the insulator's calculated gap), mostly too low. That missed our marks, but beat predicting no change between like cases. Against 36 measured valence offsets at insulators, HSE06 was 0.73 eV off on average (36% of their size), mostly too low. That missed our marks, but beat predicting no change between like cases. HSE06's isotropic hyperfine couplings were a median of 22% from 9 measured ones. That missed our marks, but beat predicting no change between like cases. This stack's HSE06 barrier for holes from GaN into amorphous Al₂O₃, at its (0001) face, is 0.65 eV (60%) under the median of 5 laboratories' measurements, which span 1.4 eV. This stack's HSE06 barrier for holes from GaN into amorphous Al₂O₃, at its (000-1) face, is 0.56 eV (28%) under one laboratory's measurement. This stack's HSE06 barrier for electrons from GaN into amorphous Al₂O₃, at its (0001) face, is 0.40 eV (18%) under one laboratory's measurement. A 4×4 k-mesh moved r²SCAN's formation energies of seven defects by up to 0.03 eV (about 1%) in a stack on Si that is 12 Å wide, and a Si vacancy's by 0.18 eV (about 5%) in one of 11 Å. The search for forms had one round unless the method says two, and it can miss a lower one, above all in a glass. After one round, a harder search put some charge over 0.1 eV lower in r²SCAN in 18 of 70 random defects, by 0.55 eV on average (19% of those formation energies) and up to 1.3. After two, a third round did so in 8 of 50 others, by 0.47 eV on average (23% of those formation energies) and up to 1.0. A state with fewer than two unpaired electrons had our DFT code's light search for lower electronic states, and its standard one lowered none of 180 such states. In 139 defects, VASP's r²SCAN levels on the same structures differed by 0.02 eV on average (0.8% of the first layer's HSE06 gap). In 73 cases drawn at random, a wider search from another seed found a passivated form over 0.1 eV lower in r²SCAN for 21, by up to 3.44 eV (74% of its binding energy). In 69 cases, VASP's r²SCAN binding energy on the same structures differed by 0.03 eV on average (0.5%).", "notes": ["In HSE06's charge +4 the passivant has left the vacancy's neighbours, and bonds only to O157 and O197. That charge's energies and levels are those of the open vacancy with the passivant beside it.", "In HSE06's charge +3 the passivant has left the vacancy's neighbours, and bonds only to O157 and O197. That charge's energies and levels are those of the open vacancy with the passivant beside it.", "The lone interstitial: In HSE06's charge +1 it brings the new bonds O155–Al213, Al173–O243, O181–Al209 and O263–H286. In HSE06's charge −1 it brings the new bonds Al173–O243, Al192–O263 and Al252–H286. ", "Bare: In HSE06's charge +2 and +1 the stack has rebonded well beyond the defect, and an atom over 5 Å away has moved by over 1 Å. Its energy and levels include that rearrangement.", "Bare: No vacancy was annealed. An ionic glass can close up around an ionised one, so charge +2 may reach lower forms, which would raise its levels. In two bulk cells of amorphous IGZO, anneals gained 0.5 to 0.9 eV, though much of that may have been the glass's own ageing.", "Bare: The defect may have further levels in its own layer's wider gap, since a charge whose orbital lies in the bands of GaN can't be kept on it here.", "With the passivant: In HSE06's charge +4 the stack has rebonded well beyond the defect, and an atom over 5 Å away has moved by over 1 Å. Its energy and levels include that rearrangement.", "With the passivant: The defect may have further levels in its own layer's wider gap, since a charge whose orbital lies in the bands of GaN can't be kept on it here.", "With the passivant: At a level outside the gap of GaN, one of the two charges would in time give its carrier to those bands. It stays at the defect here, since this thin cell's gap is wider or its own atoms hold it."], "conventions": "Edges, levels and orbitals count from each functional's own valence edge of GaN, where that layer comes nearest to the bare defect, though a lone interstitial inside that layer counts from the edge at its own place. A built-in field makes that edge vary with depth, which moves any energy that changes the charge. A binding energy is what it takes to remove the passivant, and a reaction energy is negative where passivation gives energy off. An energy at an edge or at mid-gap has the Fermi level there in GaN, and each defect in its lowest held charge. Atoms keep their numbers in the clean stack, added ones follow those, and z runs across the layers. Each near atom is at its periodic image nearest the defect, so a bond may cross the cell's edge. An IAO charge is an atom's charge in our DFT code's intrinsic atomic orbitals.", "band_edges_eV": {"HSE06": {"GaN": {"valence": 0.0, "conduction": 3.21}, "amorphous Al₂O₃": {"valence": -0.54, "conduction": 4.9}}, "HISS": {"GaN": {"valence": 0.0, "conduction": 4.06}, "amorphous Al₂O₃": {"valence": -0.78, "conduction": 5.73}}, "TASK": {"GaN": {"valence": 0.0, "conduction": 3.11}, "amorphous Al₂O₃": {"valence": -0.39, "conduction": 5.73}}, "r²SCAN": {"GaN": {"valence": 0.0, "conduction": 2.36}, "amorphous Al₂O₃": {"valence": -0.26, "conduction": 4.11}}, "G₀W₀ from HSE06, in the bulk crystal, on HSE06's scale, with no like correction to the defect's levels": {"known_error": "G₀W₀'s edges aren't shown to be better than the hybrids'. It has no vertex terms or vibrations, its gap of Si is 1.41 eV, or 26% over the 1.12 measured at room temperature, and a start from r²SCAN made seven crystals' gaps 6 to 15% narrower.", "GaN": {"valence": -0.8, "conduction": 3.11}}}, "binding_energy_eV": {"against 2 free H atoms": {"with both in charge +2": {"HSE06": 4.93, "HISS": 4.96, "r²SCAN": 5.11}, "with both in charge +1": {"HSE06": 4.22, "HISS": 4.17, "r²SCAN": 4.34}, "with both in charge 0": {"HSE06": 5.18, "HISS": 5.52, "r²SCAN": 5.29}, "at the valence edge": {"HSE06": 6.68, "HISS": 7.43, "r²SCAN": 5.58}, "at mid-gap": {"HSE06": 4.93, "HISS": 4.96, "r²SCAN": 5.11}, "at the conduction edge": {"HSE06": 5.18, "HISS": 5.52, "r²SCAN": 5.29}}, "against 2 separate atoms of interstitial H, as found at one place 5.1 Å into the amorphous Al₂O₃": {"at the conduction edge, where HSE06 gives that the charge −1": {"HSE06": 1.23}}}, "reaction_energy_at_mid-gap_eV": {"exchanging atoms with H₂ molecules": {"HSE06": -0.4, "HISS": -0.44, "r²SCAN": -0.45}}, "effect on the gap of GaN": {"bare, it has a deep level in the gap; with the passivant, it has a deep level in the gap, but in charge +4 the passivant has left the vacancy": ["HSE06", "HISS", "TASK", "r²SCAN"]}, "lowest_held_charges_as_the_Fermi_level_rises_through_that_gap": {"bare": {"HSE06": ["+2", "0"], "HISS": ["+2", "+1", "0"], "TASK": ["+2", "0"], "r²SCAN": ["+2", "0"]}, "passivated": {"HSE06": ["+4", "+2", "0"], "HISS": ["+4", "+2", "0"], "TASK": ["+4", "+2", "0"], "r²SCAN": ["+4", "+2", "0"]}}, "charge_transition_levels_eV": {"bare": {"+2/+1, which are never the lowest together in HSE06": {"HSE06": 2.55, "HISS": 3.0, "TASK": 1.96, "r²SCAN": 1.85}, "+2/0": {"HSE06": 2.45, "HISS": 3.02, "TASK": 1.77, "r²SCAN": 1.8}, "+1/0, which are never the lowest together in HSE06": {"HSE06": 2.35, "HISS": 3.04, "TASK": 1.58, "r²SCAN": 1.76}}, "passivated": {"+4/+3, which are never the lowest together in HSE06": {"HSE06": 1.83, "HISS": 2.3, "TASK": 1.34, "r²SCAN": 1.18}, "+4/+2": {"HSE06": 0.88, "HISS": 1.24, "TASK": 0.19, "r²SCAN": 0.24}, "+3/+2, which are never the lowest together in HSE06": {"HSE06": -0.08, "HISS": 0.18, "TASK": -0.96, "r²SCAN": -0.71}, "+2/+1, which are never the lowest together in HSE06": {"HSE06": 3.27, "HISS": 3.8, "TASK": 2.8, "r²SCAN": 2.63}, "+2/0": {"HSE06": 2.33, "HISS": 2.74, "TASK": 1.81, "r²SCAN": 1.72}, "+1/0, which are never the lowest together in HSE06": {"HSE06": 1.39, "HISS": 1.68, "TASK": 0.82, "r²SCAN": 0.81}}}, "agreement_of_the_functionals": {"spread_of_the_binding_energy_at_mid-gap": "0.18 eV, or 4% of HSE06's binding energy", "all_give_the_reaction_with_the_elements_one_sign": true}, "bare_at_mid-gap_in_HSE06": [{"charge": "+2", "net_spin_moment_mu_B": 0, "atoms": [{"atom": "Al276", "bonds_angstrom": {"O153": 1.703, "O234": 1.706, "O206": 1.747, "O181": 1.795}, "bond_angles_degrees": [96.1, 101.0, 110.4, 113.0, 116.3, 118.5], "iao_charge_in_the_clean_stack": 1.38}, {"atom": "Ga139", "bonds_angstrom": {"N134": 1.88, "N125": 1.881, "N124": 1.888}, "bond_angles_degrees": [116.8, 118.1, 119.3], "iao_charge": 0.94, "iao_charge_in_the_clean_stack": 0.94}, {"atom": "Al275", "bonds_angstrom": {"O176": 1.807, "O165": 1.874, "O151": 1.877, "O267": 1.981}, "iao_charge": 1.33, "iao_charge_in_the_clean_stack": 1.28}, {"atom": "Al173", "bonds_angstrom": {"O201": 1.79, "O221": 1.817, "O265": 1.818, "O172": 1.83}, "bond_angles_degrees": [98.5, 99.6, 103.6, 105.7, 118.0, 127.7], "iao_charge": 1.33, "iao_charge_in_the_clean_stack": 1.32}, {"atom": "O263", "bonds_angstrom": {"Al252": 1.738, "Al248": 1.762}, "bond_angles_degrees": [155.8], "iao_charge": -0.92, "iao_charge_in_the_clean_stack": -0.89}, {"atom": "O181", "bonds_angstrom": {"Al276": 1.795, "Al196": 1.816, "Al252": 1.844}, "bond_angles_degrees": [92.0, 113.7, 138.8], "iao_charge": -0.89, "iao_charge_in_the_clean_stack": -0.89}, {"atom": "Al213", "bonds_angstrom": {"O152": 1.794, "O212": 1.81, "O238": 1.818, "O155": 1.836}, "bond_angles_degrees": [89.7, 98.4, 99.3, 111.4, 128.8, 132.7], "iao_charge": 1.32, "iao_charge_in_the_clean_stack": 1.32}, {"atom": "Al182", "bonds_angstrom": {"O268": 1.732, "O258": 1.768, "O227": 1.771, "O277": 1.78}, "bond_angles_degrees": [87.3, 103.0, 103.9, 110.6, 121.1, 124.0], "iao_charge": 1.36, "iao_charge_in_the_clean_stack": 1.34}], "distances_across_the_defect_angstrom": {"Ga139–Al275": 3.88, "Al276–Al275": 5.14, "Al276–Ga139": 5.15}, "new_bonds_angstrom": {"O155–Al213": 1.84, "Al178–O217": 2.06, "O181–Al276": 1.8, "Al196–O225": 1.83}, "broken_bonds_angstrom": {"Al173–O263": 2.57, "O181–Al213": 2.66, "Al182–O239": 2.71, "O225–Al252": 2.59}, "largest_move_of_a_host_atom_angstrom": {"within 5 Å": 1.72, "beyond": 1.14}, "included_correction_for_periodic_images_eV": 0.35}], "passivated_in_HSE06": [{"charge": "+4", "net_spin_moment_mu_B": 0, "atoms": [{"atom": "H286", "bonds_angstrom": {"O157": 0.964}, "iao_charge": 0.4}, {"atom": "H287", "bonds_angstrom": {"O197": 0.971}, "iao_charge": 0.39}, {"atom": "Al276", "bonds_angstrom": {"O234": 1.693, "O153": 1.711, "O206": 1.747, "O181": 1.82}, "bond_angles_degrees": [92.8, 104.8, 108.7, 114.3, 116.3, 119.0], "iao_charge": 1.34, "iao_charge_in_the_clean_stack": 1.38}, {"atom": "Ga139", "bonds_angstrom": {"N134": 1.871, "N125": 1.88, "N124": 1.884}, "bond_angles_degrees": [117.2, 118.7, 120.1], "iao_charge": 0.93, "iao_charge_in_the_clean_stack": 0.94}, {"atom": "Al275", "bonds_angstrom": {"O165": 1.756, "O176": 1.779, "O151": 1.803, "O267": 1.871}, "bond_angles_degrees": [90.9, 92.6, 105.9, 106.4, 108.5, 147.4], "iao_charge": 1.36, "iao_charge_in_the_clean_stack": 1.28}, {"atom": "O181", "bonds_angstrom": {"Al276": 1.82, "Al196": 1.853, "Al252": 1.886}, "bond_angles_degrees": [90.2, 114.4, 131.5], "iao_charge": -0.86, "iao_charge_in_the_clean_stack": -0.89}, {"atom": "Al213", "bonds_angstrom": {"O212": 1.797, "O152": 1.814, "O155": 1.852, "O238": 1.943}, "bond_angles_degrees": [89.6, 95.6, 96.0, 115.1, 118.7, 138.7], "iao_charge": 1.32, "iao_charge_in_the_clean_stack": 1.32}, {"atom": "Al182", "bonds_angstrom": {"O268": 1.736, "O258": 1.762, "O277": 1.776, "O227": 1.793}, "bond_angles_degrees": [87.5, 101.7, 103.8, 110.4, 120.9, 125.1], "iao_charge": 1.36, "iao_charge_in_the_clean_stack": 1.34}], "distances_across_the_defect_angstrom": {"Ga139–Al275": 3.83, "Al276–Ga139": 5.19, "Al276–Al275": 5.25}, "new_bonds_angstrom": {"O155–Al213": 1.85, "O157–H286": 0.96, "Al178–O217": 2.04, "O181–Al276": 1.82, "Al196–O225": 1.85, "O197–H287": 0.97, "Al209–O260": 2.1, "Al214–O238": 2.08}, "broken_bonds_angstrom": {"O181–Al213": 2.31, "Al182–O239": 2.72, "Al196–O234": 3.38, "O197–Al275": 2.91, "O225–Al252": 2.69}, "largest_move_of_a_host_atom_angstrom": {"within 5 Å": 1.73, "beyond": 1.12}, "included_correction_for_periodic_images_eV": 1.57}, {"charge": "+3", "net_spin_moment_mu_B": 1, "atoms": [{"atom": "H286", "bonds_angstrom": {"O157": 0.965}, "iao_charge": 0.4}, {"atom": "H287", "bonds_angstrom": {"O197": 0.965}, "iao_charge": 0.39}, {"atom": "Al276", "bonds_angstrom": {"O234": 1.693, "O153": 1.719, "O206": 1.733, "O181": 1.817}, "bond_angles_degrees": [89.9, 104.1, 113.3, 113.3, 113.8, 119.2], "iao_charge": 1.33, "iao_charge_in_the_clean_stack": 1.38}, {"atom": "Ga139", "bonds_angstrom": {"N134": 1.956, "N124": 1.972, "N125": 1.974}, "bond_angles_degrees": [108.7, 109.0, 109.4], "iao_charge": 0.59, "iao_charge_in_the_clean_stack": 0.94}, {"atom": "Al275", "bonds_angstrom": {"O176": 1.806, "O165": 1.822, "O151": 1.902, "O197": 2.0, "O267": 2.059}, "iao_charge": 1.27, "iao_charge_in_the_clean_stack": 1.28}, {"atom": "Al173", "bonds_angstrom": {"O265": 1.807, "O221": 1.81, "O201": 1.812, "O172": 1.819}, "bond_angles_degrees": [98.3, 100.3, 105.2, 106.3, 117.5, 126.1], "iao_charge": 1.33, "iao_charge_in_the_clean_stack": 1.32}, {"atom": "O263", "bonds_angstrom": {"Al252": 1.739, "Al248": 1.763}, "bond_angles_degrees": [155.0], "iao_charge": -0.92, "iao_charge_in_the_clean_stack": -0.89}, {"atom": "Al182", "bonds_angstrom": {"O268": 1.727, "O227": 1.746, "O258": 1.761, "O277": 1.776}, "bond_angles_degrees": [88.0, 101.4, 103.2, 111.6, 122.4, 123.5], "iao_charge": 1.36, "iao_charge_in_the_clean_stack": 1.34}], "distances_across_the_defect_angstrom": {"Ga139–Al275": 3.44, "Al276–Ga139": 4.74, "Al276–Al275": 5.08}, "new_bonds_angstrom": {"O152–Al230": 1.93, "O155–Al213": 1.87, "O157–H286": 0.97, "Al178–O217": 1.98, "O181–Al276": 1.82, "Al196–O225": 1.92, "O197–H287": 0.96, "Al209–O260": 2.1, "Al214–O238": 2.1}, "broken_bonds_angstrom": {"Al173–O263": 2.63, "Al182–O239": 2.74, "Al196–O234": 3.2, "O197–Al230": 2.63}, "largest_move_of_a_host_atom_angstrom": {"within 5 Å": 1.6, "beyond": 0.95}, "hirshfeld_spins": {"Ga139": 0.43, "Al275": 0.09, "N124": 0.07}, "hyperfine_couplings_MHz": [{"atom": "Ga139", "isotope": "Ga-69", "isotropic": 1742.5, "principal_values": [1652.8, 1653.7, 1920.9]}, {"atom": "N124", "isotope": "N-14", "isotropic": 31.0, "principal_values": [27.3, 27.5, 38.1]}, {"atom": "O151", "isotope": "O-17", "isotropic": -21.8, "principal_values": [-31.1, -17.2, -17.1]}, {"atom": "Al275", "isotope": "Al-27", "isotropic": 20.3, "principal_values": [17.4, 17.6, 26.0]}], "localised_orbitals": [{"eV": 0.77, "spin": "up", "filling": 1.0, "share_on_the_near_atoms": 0.74, "largest_shares": {"Ga139": 0.4, "N124": 0.08, "N134": 0.07}}, {"eV": 2.57, "spin": "down", "filling": 0.0, "share_on_the_near_atoms": 0.65, "largest_shares": {"Ga139": 0.29, "N124": 0.06, "H287": 0.06, "Al275": 0.05}}], "included_correction_for_periodic_images_eV": 0.92}, {"charge": "+2", "net_spin_moment_mu_B": 0, "atoms": [{"atom": "H286", "bonds_angstrom": {"O197": 0.968}, "iao_charge": 0.41}, {"atom": "H287", "bonds_angstrom": {"Ga139": 1.643}, "iao_charge": -0.19}, {"atom": "Al276", "bonds_angstrom": {"O234": 1.706, "O153": 1.721, "O206": 1.73, "O181": 1.804}, "bond_angles_degrees": [91.2, 103.9, 111.7, 113.8, 114.1, 119.1], "iao_charge": 1.34, "iao_charge_in_the_clean_stack": 1.38}, {"atom": "Ga139", "bonds_angstrom": {"H287": 1.643, "N134": 1.946, "N124": 1.958, "N125": 1.961}, "bond_angles_degrees": [106.3, 108.8, 109.1, 109.1, 110.2, 113.2], "iao_charge": 0.75, "iao_charge_in_the_clean_stack": 0.94}, {"atom": "Al275", "bonds_angstrom": {"O165": 1.825, "O176": 1.847, "O151": 1.877, "O267": 2.05, "O197": 2.055}, "iao_charge": 1.27, "iao_charge_in_the_clean_stack": 1.28}, {"atom": "Al173", "bonds_angstrom": {"O201": 1.796, "O265": 1.804, "O221": 1.813, "O172": 1.825, "O243": 2.271}, "iao_charge": 1.33, "iao_charge_in_the_clean_stack": 1.32}, {"atom": "O263", "bonds_angstrom": {"Al252": 1.736, "Al248": 1.754}, "bond_angles_degrees": [157.6], "iao_charge": -0.93, "iao_charge_in_the_clean_stack": -0.89}, {"atom": "Al182", "bonds_angstrom": {"O268": 1.732, "O227": 1.749, "O258": 1.769, "O277": 1.78}, "bond_angles_degrees": [87.3, 102.0, 102.3, 112.9, 121.6, 123.9], "iao_charge_in_the_clean_stack": 1.34}], "distances_across_the_defect_angstrom": {"Ga139–Al275": 3.34, "Al276–Ga139": 4.8, "Al276–Al275": 5.1}, "new_bonds_angstrom": {"Ga139–H287": 1.64, "O152–Al230": 1.97, "O155–Al213": 1.88, "Al178–O217": 1.96, "O181–Al276": 1.8, "Al196–O225": 1.92, "O197–H286": 0.97, "Al209–O260": 2.13}, "broken_bonds_angstrom": {"Al173–O263": 2.77, "Al182–O239": 2.7, "Al196–O234": 3.23, "O197–Al230": 2.52, "O237–Al262": 2.46}, "largest_move_of_a_host_atom_angstrom": {"within 5 Å": 1.65, "beyond": 0.98}, "included_correction_for_periodic_images_eV": 0.41, "near_atoms_angstrom": {"H287": [-0.16, 0.22, -0.47], "H286": [0.99, 1.02, 1.33], "Al275": [-1.41, 1.43, 0.71], "Ga139": [-0.03, 0.27, -2.11], "O197": [0.29, 1.44, 1.86], "O267": [-2.16, -0.21, 1.7], "O151": [-0.57, 2.8, -0.26], "O165": [-2.78, 1.05, -0.43], "N124": [1.32, -1.03, -2.68], "O164": [-2.67, -1.79, -0.19], "O234": [-0.57, -2.6, 1.9], "N134": [-1.78, -0.22, -2.81], "O206": [2.23, -2.04, 1.54], "Al276": [0.9, -3.09, 1.18], "N125": [0.46, 2.05, -2.79], "Al230": [0.85, 3.57, 0.64], "O153": [0.68, -3.64, -0.43], "Al178": [0.6, 0.79, 3.67], "O176": [-2.39, 2.43, 1.91], "O217": [0.49, -1.17, 3.74], "Ga136": [-0.88, 3.28, -2.13], "Al174": [2.17, -1.45, 3.23], "O181": [1.13, -4.78, 1.77], "O227": [-1.91, 5.19], "Al252": [-0.09, 5.62, 3.27], "O263": [0.63, 4.67, 4.53], "Al248": [0.74, 3.41, 5.75], "O268": [-3.23, -4.02, 4.41], "Al182": [-2.33, -5.47, 4.69], "O201": [3.43, -5.58, 4.08], "O172": [1.89, -4.34, 6.12], "O221": [2.58, 4.09, 6.21], "O258": [-3.75, 4.7, 5.36], "O277": [-1.22, -5.7, 6.07], "Al173": [3.18, -5.61, 5.86], "O265": [4.63, -4.68, 6.39], "O243": [3.11, -5.7, 8.13]}}, {"charge": "+1", "net_spin_moment_mu_B": 1, "atoms": [{"atom": "H286", "bonds_angstrom": {"O278": 0.968}, "iao_charge": 0.41}, {"atom": "H287", "bonds_angstrom": {"Al276": 1.598}, "iao_charge": -0.22}, {"atom": "Al276", "bonds_angstrom": {"H287": 1.598, "O206": 1.81, "O153": 1.814, "O234": 1.849, "O217": 2.07}, "iao_charge": 1.15, "iao_charge_in_the_clean_stack": 1.38}, {"atom": "Ga139", "bonds_angstrom": {"N125": 1.982, "N124": 1.984, "N134": 1.99}, "bond_angles_degrees": [107.1, 107.8, 109.1], "iao_charge": 0.59, "iao_charge_in_the_clean_stack": 0.94}, {"atom": "Al275", "bonds_angstrom": {"O176": 1.832, "O165": 1.844, "O151": 1.844, "O197": 2.002}, "bond_angles_degrees": [83.6, 93.4, 94.3, 97.8, 102.8, 171.6], "iao_charge": 1.29, "iao_charge_in_the_clean_stack": 1.28}, {"atom": "Al228", "bonds_angstrom": {"O171": 1.748, "O158": 1.829, "O162": 1.846, "O155": 1.899}, "bond_angles_degrees": [90.1, 102.6, 103.5, 104.1, 112.4, 142.6], "iao_charge": 1.32, "iao_charge_in_the_clean_stack": 1.34}, {"atom": "O278", "bonds_angstrom": {"H286": 0.968, "Al218": 1.807, "Al200": 2.013}, "bond_angles_degrees": [97.9, 108.5, 123.4], "iao_charge": -0.74, "iao_charge_in_the_clean_stack": -0.91}], "distances_across_the_defect_angstrom": {"Ga139–Al275": 3.3, "Al276–Al275": 3.79, "Al276–Ga139": 3.84}, "new_bonds_angstrom": {"O155–Al228": 1.9, "O217–Al276": 2.07, "Al276–H287": 1.6, "O278–H286": 0.97}, "broken_bonds_angstrom": {"Al228–O278": 2.39}, "largest_move_of_a_host_atom_angstrom": {"within 5 Å": 0.55, "beyond": 0.16}, "hirshfeld_spins": {"Ga139": 0.42, "N125": 0.07, "N134": 0.06}, "hyperfine_couplings_MHz": [{"atom": "Ga139", "isotope": "Ga-69", "isotropic": 2880.9, "principal_values": [2785.5, 2787.0, 3070.1]}, {"atom": "Al276", "isotope": "Al-27", "isotropic": 165.5, "principal_values": [158.2, 158.3, 180.0]}, {"atom": "H287", "isotope": "H-1", "isotropic": 45.7, "principal_values": [36.1, 36.7, 64.3]}, {"atom": "N125", "isotope": "N-14", "isotropic": 32.1, "principal_values": [28.8, 29.0, 38.6]}], "localised_orbitals": [{"eV": 2.07, "spin": "up", "filling": 1.0, "share_on_the_near_atoms": 0.62, "largest_shares": {"Ga139": 0.38, "H287": 0.14, "N125": 0.07, "N134": 0.07}}], "included_correction_for_periodic_images_eV": 0.11}, {"charge": "0", "net_spin_moment_mu_B": 0, "atoms": [{"atom": "H286", "bonds_angstrom": {"Ga139": 1.579}, "iao_charge": -0.17}, {"atom": "H287", "bonds_angstrom": {"Al276": 1.533}, "iao_charge": -0.24}, {"atom": "Al276", "bonds_angstrom": {"H287": 1.533, "O206": 1.79, "O153": 1.815, "O234": 1.838, "O217": 2.132}, "iao_charge": 1.13, "iao_charge_in_the_clean_stack": 1.38}, {"atom": "Ga139", "bonds_angstrom": {"H286": 1.579, "N125": 1.945, "N134": 1.954, "N124": 1.957}, "bond_angles_degrees": [105.5, 105.8, 109.4, 109.6, 112.4, 114.1], "iao_charge": 0.76, "iao_charge_in_the_clean_stack": 0.94}, {"atom": "Al275", "bonds_angstrom": {"O176": 1.844, "O151": 1.845, "O165": 1.852, "O197": 1.98}, "bond_angles_degrees": [85.2, 92.1, 92.5, 99.9, 101.8, 172.3], "iao_charge": 1.29, "iao_charge_in_the_clean_stack": 1.28}, {"atom": "O267", "bonds_angstrom": {"Al262": 1.861, "Al189": 1.9, "Al211": 1.958}, "bond_angles_degrees": [84.6, 97.3, 137.2], "iao_charge": -0.87, "iao_charge_in_the_clean_stack": -0.86}], "distances_across_the_defect_angstrom": {"Ga139–Al275": 3.32, "Al276–Al275": 3.93, "Al276–Ga139": 4.04}, "new_bonds_angstrom": {"Ga139–H286": 1.58, "O217–Al276": 2.13, "Al276–H287": 1.53}, "broken_bonds_angstrom": {"O267–Al275": 2.42}, "largest_move_of_a_host_atom_angstrom": {"within 5 Å": 0.58, "beyond": 0.13}, "localised_orbitals": [{"eV": -0.14, "spin": "both", "filling": 1.0, "share_on_the_near_atoms": 0.79, "largest_shares": {"H287": 0.26, "H286": 0.17, "N125": 0.05, "Al276": 0.05}}], "included_correction_for_periodic_images_eV": 0.0}], "hydrogen's_vibrations_in_r²SCAN": {"charge": "+2", "stretches_with_only_that_bond's_atoms_moving_per_cm": [{"bond": "O197–H286", "length_angstrom": 0.973, "with_H": {"harmonic": 3657, "anharmonic_fundamental": 3486}, "with_D": {"harmonic": 2662, "anharmonic_fundamental": 2571}}, {"bond": "Ga139–H287", "length_angstrom": 1.637, "with_H": {"harmonic": 1592, "anharmonic_fundamental": 1541}, "with_D": {"harmonic": 1134, "anharmonic_fundamental": 1108}}], "harmonic_modes_of_its_H_with_all_other_atoms_held_per_cm": [724, 738, 805, 977, 1591, 3554], "their_zero_point_energy_eV": {"H": 0.52, "D": 0.368}}, "higher_forms_with_the_passivant": {"charge +4": {"r²SCAN": [{"eV_higher": 0.04, "net_spin_moment_mu_B": 0, "new_bonds_angstrom": {"O155–Al213": 1.87, "O157–H286": 0.97, "Al178–O217": 1.97, "O181–Al276": 1.82, "Al196–O225": 1.91, "O197–H287": 0.97, "Al209–O260": 2.08, "Al214–O238": 2.08}, "broken_bonds_angstrom": {"Al173–O263": 2.65, "Al182–O239": 2.77, "Al196–O234": 3.24, "O197–Al230": 2.55}}, {"eV_higher": 0.08, "net_spin_moment_mu_B": 0, "new_bonds_angstrom": {"O155–Al213": 1.84, "O164–H287": 0.97, "O165–H286": 0.97, "Al178–O217": 1.99, "O181–Al276": 1.8, "Al196–O225": 1.84, "Al209–O260": 2.11}, "broken_bonds_angstrom": {"O164–Al189": 2.36, "O165–Al275": 2.39, "Al173–O263": 2.5, "O181–Al213": 2.66, "Al182–O239": 2.7, "Al196–O234": 3.52, "O225–Al252": 2.81, "Al262–O267": 2.8}}, {"eV_higher": 0.13, "net_spin_moment_mu_B": 0, "new_bonds_angstrom": {"O152–Al230": 1.96, "O155–Al213": 1.91, "Al173–O243": 2.23, "Al178–O217": 1.93, "O181–Al276": 1.82, "Al196–O225": 1.91, "O197–H287": 0.97, "Al209–O260": 2.09, "O278–H286": 0.97}, "broken_bonds_angstrom": {"Al173–O263": 2.85, "Al182–O239": 2.75, "Al196–O234": 3.24, "O197–Al230": 2.57}}, {"eV_higher": 0.2, "net_spin_moment_mu_B": 0, "new_bonds_angstrom": {"O151–H286": 0.97, "O152–Al230": 1.96, "O155–Al213": 1.84, "Al173–O243": 2.27, "Al178–O217": 1.92, "O181–Al276": 1.81, "Al196–O225": 1.85, "O197–H287": 0.97, "Al209–O260": 2.18}, "broken_bonds_angstrom": {"Ga136–O151": 2.54, "Al173–O263": 2.68, "O181–Al213": 2.39, "Al182–O239": 2.73, "Al196–O234": 3.33, "O197–Al230": 2.83, "O225–Al252": 2.74}}]}, "charge +3": {"r²SCAN": [{"eV_higher": 0.23, "net_spin_moment_mu_B": 1, "new_bonds_angstrom": {"O155–Al213": 1.91, "Al173–O243": 2.24, "O181–Al276": 1.82, "Al196–O225": 1.93, "O197–H287": 0.97, "Al209–O260": 2.11, "O278–H286": 0.97}, "broken_bonds_angstrom": {"Al173–O263": 2.83, "Al182–O239": 2.74, "Al196–O234": 3.21, "O197–Al230": 2.57}}, {"eV_higher": 0.88, "net_spin_moment_mu_B": 1, "new_bonds_angstrom": {"O155–Al228": 1.94, "Al178–O217": 2.09, "O197–H287": 0.98, "O278–H286": 0.97}, "broken_bonds_angstrom": {"O197–Al275": 2.6}}]}, "charge +2": {"r²SCAN": [{"eV_higher": 0.3, "net_spin_moment_mu_B": 0, "new_bonds_angstrom": {"Ga139–H287": 1.65, "O152–Al230": 2.21, "O155–Al213": 1.88, "Al173–O243": 2.26, "Al178–O217": 1.97, "O181–Al276": 1.8, "Al196–O225": 1.92, "O197–H286": 0.97, "Al209–O260": 2.13}, "broken_bonds_angstrom": {"Al173–O263": 2.83, "Al182–O239": 2.71, "Al196–O234": 3.3, "O197–Al275": 2.47, "O237–Al262": 2.5}}, {"eV_higher": 0.38, "net_spin_moment_mu_B": 0, "new_bonds_angstrom": {"O155–Al228": 1.92, "O217–Al276": 2.11, "Al276–H287": 1.67, "O278–H286": 0.97}, "broken_bonds_angstrom": {"Al228–O278": 2.33}}, {"eV_higher": 0.57, "net_spin_moment_mu_B": 0, "new_bonds_angstrom": {"O155–Al213": 2.03, "O157–H286": 0.97, "Al214–O238": 1.99, "Al276–H287": 1.65}}, {"eV_higher": 0.67, "net_spin_moment_mu_B": 0, "new_bonds_angstrom": {"O155–Al213": 2.13, "Al178–O217": 2.09, "O197–H286": 0.98, "Al276–H287": 1.65}, "broken_bonds_angstrom": {"Al182–O239": 2.58, "Al196–O234": 2.41, "O197–Al275": 2.86}}, {"eV_higher": 1.14, "net_spin_moment_mu_B": 0, "new_bonds_angstrom": {"O155–Al228": 1.93, "O157–Al276": 1.83, "Al178–O217": 2.17, "O212–Al228": 2.05, "Al276–H287": 1.7, "O278–H286": 0.97}, "broken_bonds_angstrom": {"O157–Al200": 2.86, "O234–Al276": 2.78}}, {"eV_higher": 1.62, "net_spin_moment_mu_B": 0, "new_bonds_angstrom": {"O155–Al213": 2.24, "O217–Al276": 1.89, "H286–H287": 0.77}}, {"eV_higher": 2.0, "net_spin_moment_mu_B": 0, "new_bonds_angstrom": {"O155–Al228": 1.93, "Al178–O217": 2.04, "O197–H287": 0.98, "O278–H286": 0.97}, "broken_bonds_angstrom": {"O197–Al275": 2.43}}, {"eV_higher": 2.21, "net_spin_moment_mu_B": 0, "new_bonds_angstrom": {"O152–Al230": 1.99, "O155–Al213": 2.02, "O165–H287": 0.98, "Al178–O217": 1.99, "O197–H286": 0.97}, "broken_bonds_angstrom": {"Al182–O239": 2.61, "O197–Al230": 2.79}}, {"eV_higher": 2.33, "net_spin_moment_mu_B": 0, "new_bonds_angstrom": {"O151–H287": 0.97, "O155–Al213": 2.21, "O165–H286": 0.98, "Al178–O217": 2.06}, "broken_bonds_angstrom": {"Al182–O239": 2.6}}, {"eV_higher": 2.38, "net_spin_moment_mu_B": 0, "new_bonds_angstrom": {"O152–Al230": 1.98, "O155–Al213": 1.93, "Al173–O243": 2.27, "Al178–O217": 1.97, "O181–Al276": 1.82, "O197–H287": 0.98, "Al209–O260": 2.12, "O278–H286": 0.97}, "broken_bonds_angstrom": {"Al173–O263": 2.77, "Al182–O239": 2.69, "Al196–O234": 3.22, "O197–Al230": 2.44, "O237–Al262": 2.52}}, {"eV_higher": 2.75, "net_spin_moment_mu_B": 0, "new_bonds_angstrom": {"O153–H286": 0.97, "O164–H287": 0.98, "Al178–O217": 2.17}}, {"eV_higher": 2.96, "net_spin_moment_mu_B": 0, "new_bonds_angstrom": {"O151–H286": 0.97, "O153–H287": 0.97, "Al178–O217": 2.12}, "broken_bonds_angstrom": {"Al182–O239": 2.59}}]}, "charge +1": {"r²SCAN": [{"eV_higher": 0.2, "net_spin_moment_mu_B": 1, "new_bonds_angstrom": {"O155–Al213": 2.05, "O157–H286": 0.97, "Al214–O238": 2.01, "Al276–H287": 1.59}}, {"eV_higher": 0.39, "net_spin_moment_mu_B": 1, "new_bonds_angstrom": {"Ga139–H286": 1.8, "O217–Al276": 1.98, "Al276–H287": 1.75, "H286–H287": 0.98}}]}, "charge 0": {"HSE06": [{"eV_higher": 0.1, "net_spin_moment_mu_B": 0, "new_bonds_angstrom": {"Ga139–H287": 1.63, "O152–Al230": 2.12, "O155–Al213": 2.05, "Al196–O225": 1.92, "Al276–H286": 1.61}, "broken_bonds_angstrom": {"Al196–O234": 3.0}}], "r²SCAN": [{"eV_higher": 0.06, "net_spin_moment_mu_B": 0, "new_bonds_angstrom": {"Ga139–H287": 1.63, "O152–Al230": 2.11, "O155–Al213": 2.05, "Al196–O225": 1.92, "Al276–H286": 1.6}, "broken_bonds_angstrom": {"Al196–O234": 2.98}}, {"eV_higher": 0.59, "net_spin_moment_mu_B": 0, "new_bonds_angstrom": {"Ga139–H286": 1.6, "O152–Al230": 2.06, "O155–Al213": 1.96, "O181–Al276": 1.79, "Al192–O263": 2.14, "Al196–O225": 1.89, "O197–Al252": 1.94, "O217–Al276": 1.99, "Al275–H287": 1.7}, "broken_bonds_angstrom": {"O181–Al252": 3.06, "O197–Al275": 3.22}}, {"eV_higher": 1.25, "net_spin_moment_mu_B": 0, "new_bonds_angstrom": {"Ga139–H286": 1.57, "O152–Al230": 1.83, "O155–Al213": 2.08, "Al178–O217": 2.02, "O197–Al276": 1.88, "Al275–H286": 1.85, "Al276–H287": 1.58}, "broken_bonds_angstrom": {"O152–Al196": 2.6, "O153–Al276": 2.84, "O197–Al230": 3.41, "O267–Al275": 2.53}}, {"eV_higher": 1.6, "net_spin_moment_mu_B": 0, "new_bonds_angstrom": {"Ga139–Al275": 2.74, "O155–Al228": 1.9, "O217–Al276": 2.14, "Al276–H287": 1.54, "O278–H286": 0.97}, "broken_bonds_angstrom": {"Al228–O278": 2.39, "O267–Al275": 2.59}}, {"eV_higher": 1.94, "net_spin_moment_mu_B": 0, "new_bonds_angstrom": {"Ga139–Al275": 2.73, "O217–Al276": 2.09, "O267–H286": 1.02, "Al276–H287": 1.57}, "broken_bonds_angstrom": {"O267–Al275": 2.8}}]}}, "run_times": ["r²SCAN relaxation in our DFT code, 49 runs (284 to 286 atoms): 92 to 987 s each on 16 vCPUs (AMD EPYC, Intel Xeon).", "search of the defect's forms with the learned potential PET-MAD, 6 runs (284 to 286 atoms): 315 to 789 s each on 16 vCPUs (AMD EPYC, Intel Xeon).", "r²SCAN single point with a search for lower states in our DFT code, 8 runs (284 to 286 atoms): 130 to 305 s each on 16 vCPUs (AMD EPYC, Intel Xeon).", "r²SCAN rough single points on the proposed forms in our DFT code, 15 runs (284 to 286 atoms): 98 to 241 s each on 16 vCPUs (AMD EPYC, AMD EPYC 9755, Intel Xeon, Intel Xeon 6975P-C).", "relaxations with a learned potential, and not DFT, 21 runs (284 to 286 atoms): 7 to 24 s each on one shared H100.", "HSE06 relaxation in our DFT code, 3 runs (284 to 285 atoms): 342 to 521 s each on 16 vCPUs (AMD EPYC, Intel Xeon).", "HSE06 single point with a search for lower states in our DFT code (285 atoms): 611 s on 32 vCPUs (AMD EPYC).", "HSE06 relaxation in our DFT code, 2 runs (284 atoms): 638 to 651 s each on 32 vCPUs (Intel Xeon).", "HSE06 single point with a search for lower states in our DFT code, 6 runs (284 to 286 atoms): 36 to 51 s each on one H200.", "HISS single point with a search for lower states in our DFT code, 3 runs (284 atoms): 50 to 52 s each on one H200.", "HISS single point with a search for lower states in our DFT code (285 atoms): 607 s on 32 vCPUs (AMD EPYC).", "TASK single point with a search for lower states in our DFT code, 4 runs (284 to 285 atoms): 132 to 438 s each on 16 vCPUs (AMD EPYC, Intel Xeon).", "r²SCAN relaxation in our DFT code, 51 runs (285 to 286 atoms): 12 to 35 s each on one H100.", "r²SCAN single point with a search for lower states in our DFT code, 6 runs (286 atoms): 12 to 21 s each on one H100.", "HSE06 relaxation in our DFT code, 7 runs (286 atoms): 16 to 33 s each on one H100.", "HSE06 single point with a search for lower states in our DFT code, 5 runs (286 atoms): 38 to 80 s each on one H100.", "HISS single point with a search for lower states in our DFT code, 5 runs (286 atoms): 54 to 71 s each on one H100.", "TASK single point with a search for lower states in our DFT code, 5 runs (286 atoms): 13 to 24 s each on one H100.", "r²SCAN displacements of hydrogen in our DFT code (286 atoms): 1,648 s on 16 vCPUs (AMD EPYC 9755).", "HSE06 relaxation in our DFT code, 5 runs (286 atoms): 15 to 42 s each on one H200."]}